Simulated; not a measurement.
{"formula": "BaCoCm2O5", "space_group": "Immm", "property": "refractive index and optical absorption", "method": {"name": "r²SCAN+U by independent particles, moved to HSE06's gap, without excitons, local fields, phonons or spin–orbit coupling", "program": "dft", "known_error": "We have no test on magnets, and in our tests on 54 other crystals with direct gaps over 1.2 eV, it missed the refractive index measured below the gap by 3% on average."}, "notes": ["Spin–orbit coupling, which is left out, narrows the band gap by an estimated 0.09 eV, and may move the onsets by as much.", "The onsets share the error of HSE06's gap. We have no test on such magnets, and in our tests on four magnetic dioxides of actinides HSE06 missed the measured gap by 0.3 eV on average.", "The remaining notes are on the crystal's structure and ground state.", "Nearly all the compounds of Cm from which the hull is built are copies of like elements' compounds, so a missing competing phase is likelier than usual.", "In our tests on oxides, the gap in r²SCAN with a U missed measured ones by 0.5 eV on average, and was about as often too wide as too narrow.", "r²SCAN+U can choose the wrong magnetic order, or give one to a crystal that really has none."], "structure": {"cell": {"a": 3.808, "b": 5.908, "c": 11.769}, "sites": [["Ba", "2a", 0, 0, 0], ["Co", "2c", 0.5, 0.5, 0], ["Cm", "4j", 0.5, 0, 0.2958], ["O", "2d", 0.5, 0, 0.5], ["O", "8l", 0, 0.2421, 0.3536]], "relaxed_in": "r²SCAN+U (U = 2.3 eV on Co)", "starting_structure": "a guess, made by putting other elements into another crystal's structure, with its cell estimated from like compounds, by learned potentials and a fit to DFT's volumes"}, "values": {"refractive_index_at_long_wavelengths": 2.16, "electronic_permittivity": 4.66, "refractive_index_at_589_nm": 2.22, "refractive_index_at_589_nm_by_polarisation": {"along a": 2.25, "along b": 2.2, "along c": 2.22}, "birefringence_at_long_wavelengths": 0.035, "birefringence_at_589_nm": 0.044, "abbe_number": 24, "onset_of_direct_absorption_at_1_per_μm_eV": 3.49, "onset_above_band_gap_eV": 0.43, "onset_of_direct_absorption_at_10_per_μm_eV": 4.2, "direct_absorption_at_589_nm_per_μm": 0, "efficiency_of_an_ideal_solar_cell_0.5_μm_thick_by_direct_absorption_percent": 1.4}, "ground_state": {"method": "r²SCAN+U", "program": "dft", "energy_above_hull_meV_per_atom": 0, "magnetic_order": "antiferromagnetic"}, "notes_on_the_results": {"notes": ["Every transition is moved up by 0.83 eV, which makes the least direct gap 3.07 eV, as in HSE06. That is also its band gap.", "The transition across r²SCAN+U's least direct gap is forbidden or nearly so: its Kane energy 2|p|²/m is under 0.01 eV. No transition at that point up to 3.0 eV higher has a mean Kane energy of 1 eV.", "Direct absorption that is under 1 per μm, but can still matter in a thick piece, begins at the least direct gap of 3.07 eV.", "Some polarisation reaches 1 per μm at 3.43 eV, and at 3.55 eV all of them do, a spread of 0.12 eV. By axis, it is first reached at 3.44 eV along a, 3.55 eV along b and 3.47 eV along c.", "Up to 10 eV, the mean ε₂, smoothed by 0.1 eV, has peaks of 3.3 at 5.6 eV and 5.6 at 9.4 eV.", "Sunlight (AM1.5G) offers 1.5 mA/cm² above the band gap of 3.07 eV, of which a film 500 nm thick on a mirror, with no reflection at its front, absorbs 0.6. With only the radiative loss of a perfect absorber with that gap, a film's efficiency would be 1.4%.", "In a magnet one shift for all transitions is crude, and those within an ion's own shell, which colour many such crystals, are missing. Its magnetic order, with its orbitals, has less symmetry than the given structure, and so adds to any difference between polarisations. Domains, or warmth, would average that part out. If p, d or f levels of Cm form a band edge, spin–orbit coupling mixes them, which can brighten a weak or forbidden transition, though not one that parity forbids, and can shrink the spread between polarisations. r²SCAN+U misplaces the f levels of Cm, so the transitions from or to them are unreliable."]}, "run_times": {"this_property": ["HSE06 single point with band energies (18 atoms, 30 k-points, bands at 4 k-points, spin-polarised): 7.7 min on 16 vCPUs (Intel Xeon).", "r²SCAN+U single point with independent-particle optics, 2 runs (18 atoms, 162 k-points, spin-polarised): 79 s (1 k-point for the optics, 95 empty bands) and 12 min (124 empty bands, k·p interpolation between the k-points) on 16 vCPUs.", "Together these used 5.6 vCPU-hours."]}}